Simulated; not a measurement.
{"formula": "Sc6GaAs2", "space_group": "P-62m", "property": "magnetic ground state among collinear orders", "method": {"name": "r²SCAN", "program": "dft", "known_error": "On metals with no moment on V to Ni or in an f shell in our tests, it told rightly whether a magnet has a net moment or is an antiferromagnet in 4 of 7, gave moments to 7 of 18 that have no magnetic order, and made weak magnets' moments several times too large. Its competing phases and elements may have used any of our builds. Put on one zero, their energies agreed within 0.13 meV per atom in nine of ten, but about one magnetic run in fifty ended in another state."}, "notes": ["The moments are spins alone, and a site's is that within a sphere whose radius is about 0.4 of its atom's shortest bond.", "A label such as Sc1 counts that element's sites, in the structure's order.", "r²SCAN can give a metal moments that are too large, or that the real one lacks, and can choose the wrong order."], "caution": "Some of these results are doubtful; see the notes after them.", "structure": {"cell": {"a": 7.283, "c": 4.045}, "sites": [["Sc", "3f", 0.4126, 0, 0], ["Sc", "3g", 0.7493, 0, 0.5], ["Ga", "1a", 0, 0, 0], ["As", "2d", "1/3", "2/3", 0.5]], "relaxed_in": "r²SCAN", "starting_structure": "a calculated one from the Alexandria database"}, "values": {"magnetic_order": "ferromagnetic", "kind_of_order_is_decided_in_this_method": true, "net_moment_μB_per_formula_unit": 6.06, "magnetisation_T": 0.38, "site_moments_μB": {"Sc1": 0.66, "Sc2": 0.49, "Ga": -0.08, "As": -0.03}, "spin_polarisation_at_fermi_level_percent": -56, "list_of_orders": [{"order": "parallel spins", "energy_meV_per_magnetic_atom": 0}, {"order": "spins opposed in 2/3 of the Sc1–Sc2 pairs at 3.18 Å, 2/3 of the Sc1–Sc1 pairs at 3.80 Å and none at 4.05 Å (0.3 to 0.6 μB on Sc)", "energy_meV_per_magnetic_atom": 29}, {"order": "spins opposed in none of the Sc1–Sc2 pairs at 3.18 Å, 1/3 of the Sc1–Sc1 pairs at 3.80 Å and none at 4.05 Å (0.4 μB on only 2/3 of the Sc)", "energy_meV_per_magnetic_atom": 31}]}, "ground_state": {"method": "r²SCAN", "program": "dft", "energy_above_hull_meV_per_atom": 21}, "notes_on_the_results": {"notes": ["By their coarse meshes of k-points, the list's energies can be several meV off.", "The polarisation is averaged over about 0.1 eV, and is negative since it favours the minority spin.", "This is the lowest state found from 11 collinear starts. The list's distances and energies, per Sc, are from rougher runs with fewer k-points, on the structure relaxed from parallel spins. With the two compared states relaxed and with the full k-points, the best other state (spins opposed in none of the Sc1–Sc2 pairs at 3.18 Å, 1/3 of Sc1–Sc1 at 3.80 Å and none at 4.05 Å) lies 21 meV per Sc higher. The list leaves out further states, from +33 up.", "The best other state, which lay at +31 meV per Sc in the rougher runs, has relaxed into a structure that differs from the ground state's by a strain of up to 2.5% and shifts of up to 0.06 Å. A start with parallel spins that is relaxed from there reaches no clearly lower form."]}}